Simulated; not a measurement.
{"formula": "MgMnSiO5", "space_group": "P-1", "property": "Bader charges", "method": {"name": "r²SCAN+U (U = 1.7 eV on Mn), with Bader's analysis of the density", "program": "our DFT code", "known_error": "In our tests on over 100 crystals, our DFT code's and VASP's mean charges of an element differed by 0.01 e in the median, and by about 0.3 e at most, in perchlorates, where our DFT code's match a calculation with all the electrons."}, "notes": ["Sites are numbered by element in the order of the structure's list, and are given only where an element's atoms differ by 0.05 e or more.", "A Bader charge is not an oxidation state: in a salt it's usually smaller, and in an alloy it also counts how the atoms share the space.", "Our own script averages the atoms' charges, and gives any maximum of the density on a bond between two like atoms of a non-metal or metalloid to those atoms.", "The remaining notes are on the crystal's structure and ground state.", "In our tests on oxides, the gap in r²SCAN with a U missed measured ones by 0.5 eV on average, and was about as often too wide as too narrow.", "r²SCAN+U can choose the wrong magnetic order, or give one to a crystal that really has none."], "values": {"mean_charges_e": {"Mg": 1.78, "Mn": 2.08, "Si": 3.31, "O": -1.43}, "charges_of_unlike_sites_e": {"O1": -1.51, "O2": -1.16, "O3": -1.5, "O4": -1.52, "O5": -1.48}, "mean_basin_volumes_Å3": {"Mg": 5.1, "Mn": 6.5, "Si": 2.8, "O": 12.9}}, "structure": {"cell": {"a": 5.048, "b": 5.312, "c": 6.763, "alpha": 105.61, "beta": 101.21, "gamma": 108.28}, "sites": [["Mg", "2i", 0.3508, 0.7117, 0.2702], ["Mn", "1a", 0, 0, 0], ["Mn", "1b", 0, 0, 0.5], ["Si", "2i", 0.3086, 0.6789, 0.757], ["O", "2i", 0.025, 0.6493, 0.8448], ["O", "2i", 0.1036, 0.9348, 0.2507], ["O", "2i", 0.2979, 0.3715, 0.6154], ["O", "2i", 0.3019, 0.8677, 0.5982], ["O", "2i", 0.4007, 0.2081, 0.0375]], "relaxed_in": "r²SCAN+U (U = 1.7 eV on Mn)", "starting_structure": "a calculated one from the Alexandria database"}, "ground_state": {"method": "r²SCAN+U", "program": "our DFT code", "energy_above_hull_meV_per_atom": 62, "magnetic_order": "antiferromagnetic"}, "run_times": {"this_property": ["Our DFT code, r²SCAN+U single point with Bader charges (32 atoms, 120 k-points, spin-polarised): 67 s on 16 vCPUs (AMD EPYC)."]}}